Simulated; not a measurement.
{"title": "On LaF₃(0001), Zn(C₂H₅)₂ hands one C₂H₅ to one La atom, and leaves with one of the surface's halogen atoms", "sort": "barrier of a ligand exchange", "process": "A model of a step in thermal atomic layer etching. Materials and reagents are varied systematically, so this pair needn't be a known or workable etch.", "equation": "F* + Zn(C₂H₅)₂ → C₂H₅* + ZnF(C₂H₅)", "notation": "A star marks what is bound to the surface. Each gas is the one written molecule, though some would condense or form dimers, as those of Al and Ga do strongly.", "surface": "LaF₃(0001). The reacting atom is one of the top La atoms, chosen for its low coordination. It starts with 9 F as neighbours, of which no F is terminal. Only paths that hand the ligand to that atom were searched.", "series": [{"series": "On fluorides and fluorinated surfaces, Zn(C₂H₅)₂ hands one C₂H₅ to a metal atom, and leaves with one of the surface's halogen atoms", "what_changes": "the surface", "here": "LaF₃(0001)"}, {"series": "On LaF₃(0001), ZnL₂ hands one L to one La atom, and leaves with one of the surface's halogen atoms", "what_changes": "the ligand L", "here": "C₂H₅"}], "method": {"slab": "The slab was cut from the crystal, at r²SCAN+rVV10's lattice, as a stoichiometric and nonpolar one whose ending the learned potential PET-MAD chose. Both its sides were relaxed in r²SCAN+rVV10 before its lowest atoms were held. For this record DFT relaxed all but the 24 held atoms of the slab's 108 (La₂₇F₈₁), in a periodic cell of 12.39 by 12.39 Å at 60° (1.33 nm²) that is 27.5 Å high.", "dft": "Plane-wave PAW DFT, with a cutoff of 570 eV (around which the plane waves fade out), the Γ point alone, Gaussian smearing of 0.02 eV and a dipole correction. Each gas is one molecule in a box, at the same cutoff. Structures were converged on r²SCAN+rVV10's own forces, to 0.03 eV/Å unless a doubt says otherwise, by our optimiser, in which a learned potential only chooses the next point. Each energy is then a single point with a search for lower electronic states, magnetic ones included. The values in HSE06-D3(BJ), rev-vdW-DF2, RPBE and ωB97M-V are such single points on r²SCAN+rVV10's structures, and not those methods' own minima or saddles. RPBE has no dispersion term, so can put a state that dispersion binds, as it does a large adsorbed molecule, far too high.", "search": "Paths were searched with the potential PET-MAD (PET-MAD-S 1.6, learned from r²SCAN without spin), with D3(BJ) added. From 32 choices of reacting atoms it relaxed 235 poses with the bonds half made, tried to climb from 47 of them to saddles, and drove the bonds from 20 other starts, and found 29 paths, repeats included. The choices were of these sorts: Zn goes to a bridging F of the same La atom; Zn goes to a bridging F that isn't bonded to that La atom. One of the lowest paths was then tried in DFT. Each saddle has a negative curvature in DFT, and was followed down on both sides. A lower path, or another reaction altogether, may exist. Any barrier between the gas and the path's start wasn't searched for in DFT. Where a path's products lie above its saddle, it was ranked mostly by their energy in the potential. The potential also searched for deeper bound states, from about 30 starts in which the ligand had already passed. In r²SCAN+rVV10, none had a rise to the products over 0.1 eV above the path's largest.", "zero_point_terms": "They are harmonic, from the vibrations of 19 atoms at and around the reacting bonds, with all the others held.", "warnings": "The optimiser's points go through the program's interface for dynamics, which can warn of a trajectory's energy whenever the search jumps to an unrelated structure. A real change of electronic state at a given structure shows against its single point, and is then listed as a doubt."}, "known_errors": ["This sort missed our check against the temperatures at which chlorosilanes begin to exchange Cl for F on fluoride powders, which tests only an order. Over 14 cases, the path's highest point over the free reagent in r²SCAN+rVV10 put 16 of 22 like pairs (73%) in the measured order, where the mark was 75% and chance gives 50%. No other reagent or sort of surface was tested. Si(CH₃)₄, which doesn't react, lay above SiCl₄ on 5 of the 5 fluorides that have both values, where the mark was 5 of 6. No single step's measured barrier was found.", "A search with twice the effort and another seed led DFT to a highest saddle or a product over 0.1 eV lower in 8 of 28 repeated cases (by up to 1.19 eV), and to another sort of outcome in 3. On bare oxides alone, it found a lower one in 4 of 7. A finer k-mesh changed 14 cases' energies by 0.003 eV on average (0.4% of their mean size), and by at most 0.01.", "Molecules and crystals passed our check of the changes between like cases, against measured or tabulated enthalpies, which include the vibrations that these energies lack. r²SCAN+rVV10's mean errors, with their shares of the enthalpies' mean size, were 0.17 eV (5%) for 19 sublimations of halides, 0.10 eV (9%) for 13 gaseous dimers and adducts, 0.31 eV (33%) for 9 gas reactions that each exchange two to four F for Cl (half of it from InF₃ alone) and 0.33 eV (35%) for 4 reactions that form gaseous acetylacetonates. In the first two groups its values mostly lie above the enthalpies. On r²SCAN+rVV10's structures the four shares were 4, 8, 50 and 52% in HSE06-D3(BJ); 11, 10, 39 and 46% in rev-vdW-DF2; 43, 42, 41 and 53% in RPBE; 4, 5, 35 and 24% in ωB97M-V.", "Energies are electronic ones, extrapolated to no smearing, with no zero-point, thermal or entropy terms and no spin–orbit coupling. They hold for this slab and coverage, and the slab's size wasn't varied for this case."], "doubts": ["Some of these results are doubtful; see the notes after them."], "reacting_bonds": {"site_and_mechanism": "Zn goes to a bridging F that isn't bonded to that La atom", "bonds_to_form": ["C110–La27", "Zn109–F97"], "bonds_to_break": ["Zn109–C110"]}, "outcome": "One saddle was found on the path. The step's largest rise is from the path's start to the products apart.", "values": [{"quantity": "barrier", "definition": "The energy of the saddle less that of the path's start.", "eV": {"r²SCAN+rVV10": 1.76, "HSE06-D3(BJ)": 1.75, "rev-vdW-DF2": 1.67, "RPBE": 1.49, "ωB97M-V": 1.86}, "agreement": "The slab's 4 methods with dispersion span 0.19 eV, or 11% of r²SCAN+rVV10's value.", "zero_point_term_to_add_eV": {"r²SCAN+rVV10": -0.06}}, {"quantity": "saddle's energy from the gas", "definition": "The energy of the saddle less that of the reactants apart. It's negative where the saddle lies below the gas's level.", "eV": {"r²SCAN+rVV10": 0.94, "HSE06-D3(BJ)": 0.91, "rev-vdW-DF2": 1.15, "RPBE": 1.96, "ωB97M-V": 1.06}, "agreement": "The slab's 4 methods with dispersion agree on the sign, and span 0.24 eV, or 26% of r²SCAN+rVV10's value. RPBE, without dispersion, has the same sign as r²SCAN+rVV10.", "zero_point_term_to_add_eV": {"r²SCAN+rVV10": -0.02}}, {"quantity": "reverse barrier", "definition": "The energy of the saddle less that of the path's end.", "eV": {"r²SCAN+rVV10": 0.22, "HSE06-D3(BJ)": 0.22, "rev-vdW-DF2": 0.12, "RPBE": 0.07, "ωB97M-V": 0.22}, "agreement": "The slab's 4 methods with dispersion span 0.10 eV, or 45% of r²SCAN+rVV10's value.", "zero_point_term_to_add_eV": {"r²SCAN+rVV10": 0.0}}, {"quantity": "largest rise", "definition": "Each method's own largest rise from one state to a later one, between the reactants and the products, among the states that it calculated. In r²SCAN+rVV10 it's from the path's start to the products apart.", "eV": {"r²SCAN+rVV10": 2.59, "HSE06-D3(BJ)": 2.55, "rev-vdW-DF2": 2.28, "RPBE": 2.1, "ωB97M-V": 2.58}, "agreement": "The slab's 4 methods with dispersion span 0.31 eV, or 12% of r²SCAN+rVV10's value.", "zero_point_term_to_add_eV": {"r²SCAN+rVV10": -0.04}}, {"quantity": "adsorption energy", "definition": "The energy of the path's start less that of the reactants apart. It's negative where the gas binds, before it reacts. Only places near the reacting sites were searched.", "eV": {"r²SCAN+rVV10": -0.82, "HSE06-D3(BJ)": -0.84, "rev-vdW-DF2": -0.52, "RPBE": 0.47, "ωB97M-V": -0.8}, "agreement": "The slab's 4 methods with dispersion agree on the sign, and span 0.32 eV, or 39% of r²SCAN+rVV10's value. RPBE, without dispersion, has the opposite sign to r²SCAN+rVV10.", "zero_point_term_to_add_eV": {"r²SCAN+rVV10": 0.04}}, {"quantity": "reaction energy", "definition": "The energy of the products apart less that of the reactants apart. It's negative where the step releases energy. The surface after was relaxed from this path's end, and may not be in its lowest form.", "eV": {"r²SCAN+rVV10": 1.77, "HSE06-D3(BJ)": 1.71, "rev-vdW-DF2": 1.76, "RPBE": 2.1, "ωB97M-V": 1.78}, "agreement": "The slab's 4 methods with dispersion agree on the sign, and span 0.07 eV, or 4% of r²SCAN+rVV10's value. RPBE, without dispersion, has the same sign as r²SCAN+rVV10.", "zero_point_term_to_add_eV": {"r²SCAN+rVV10": 0.0}}, {"quantity": "reaction energy before anything leaves", "definition": "The energy of the path's end less that of the reactants apart.", "eV": {"r²SCAN+rVV10": 0.71, "HSE06-D3(BJ)": 0.68, "rev-vdW-DF2": 1.03, "RPBE": 1.88, "ωB97M-V": 0.84}, "agreement": "The slab's 4 methods with dispersion agree on the sign, and span 0.35 eV, or 49% of r²SCAN+rVV10's value. RPBE, without dispersion, has the same sign as r²SCAN+rVV10.", "zero_point_term_to_add_eV": {"r²SCAN+rVV10": -0.01}}, {"quantity": "desorption energy of what leaves", "definition": "The energy of the products apart less that of the path's end. It includes the surface's relaxation afterwards, and no barrier to it was searched for.", "eV": {"r²SCAN+rVV10": 1.06, "HSE06-D3(BJ)": 1.03, "rev-vdW-DF2": 0.74, "RPBE": 0.21, "ωB97M-V": 0.94}, "agreement": "The slab's 4 methods with dispersion agree on the sign, and span 0.32 eV, or 30% of r²SCAN+rVV10's value. RPBE, without dispersion, has the same sign as r²SCAN+rVV10.", "zero_point_term_to_add_eV": {"r²SCAN+rVV10": 0.01}}, {"quantity": "reaction energy once the surface has settled", "definition": "The same equation's energy, with the surface after in the lowest form that a separate search found for the ligand on that atom. It was relaxed by DFT, at a cutoff of 570 eV throughout, and no path to it was calculated. This record's doubts don't cover that form.", "eV": {"r²SCAN+rVV10": 1.68, "rev-vdW-DF2": 1.68, "RPBE": 2.01, "HSE06-D3(BJ)": 1.63, "ωB97M-V": 1.7}, "agreement": "The slab's 4 methods with dispersion agree on the sign, and span 0.07 eV, or 4% of r²SCAN+rVV10's value. RPBE, without dispersion, has the same sign as r²SCAN+rVV10."}], "rate_constants": {"about": "log₁₀ of rates in s⁻¹ over one saddle at one site, by harmonic transition-state theory. Each takes its method's energies, and r²SCAN+rVV10's quantum vibrations of the atoms that the zero-point terms cover, with those under 50 cm⁻¹ raised to that. The spread is that of the methods with dispersion. It isn't the whole error, since tunnelling, other paths, anharmonic motion and the other atoms' entropy are left out. None is given where a barrier is too low for the theory, or from a molecule that the method binds by under 3kT. They haven't been checked against measurements, and aren't rates of growth or etching.", "tables": [{"of": "From the gas over the saddle. It's for a free site and an ideal gas at 1 Torr, and holds while adsorbed molecules mostly desorb again. None is given where they would mostly fill the site. The products lie above this saddle, so the whole step can be far slower.", "rates": [{"celsius": 150, "log10_per_second": {"r²SCAN+rVV10": -11.3, "HSE06-D3(BJ)": -10.9, "rev-vdW-DF2": -13.8, "RPBE": -23.4, "ωB97M-V": -12.7}, "spread_in_decades": 2.9}, {"celsius": 250, "log10_per_second": {"r²SCAN+rVV10": -9.0, "HSE06-D3(BJ)": -8.7, "rev-vdW-DF2": -11.1, "RPBE": -18.8, "ωB97M-V": -10.2}, "spread_in_decades": 2.4}, {"celsius": 350, "log10_per_second": {"r²SCAN+rVV10": -7.5, "HSE06-D3(BJ)": -7.2, "rev-vdW-DF2": -9.2, "RPBE": -15.7, "ωB97M-V": -8.4}, "spread_in_decades": 2.0}]}, {"of": "From the path's start over the saddle. The molecule can desorb instead, so this doesn't rank gases by how readily they react. The products lie above this saddle, so the whole step can be far slower.", "rates": [{"celsius": 150, "log10_per_second": {"r²SCAN+rVV10": -7.8, "HSE06-D3(BJ)": -7.7, "rev-vdW-DF2": -6.8, "RPBE": null, "ωB97M-V": -9.0}, "spread_in_decades": 2.2}, {"celsius": 250, "log10_per_second": {"r²SCAN+rVV10": -3.9, "HSE06-D3(BJ)": -3.8, "rev-vdW-DF2": -3.1, "RPBE": null, "ωB97M-V": -4.9}, "spread_in_decades": 1.8}, {"celsius": 350, "log10_per_second": {"r²SCAN+rVV10": -1.3, "HSE06-D3(BJ)": -1.2, "rev-vdW-DF2": -0.6, "RPBE": null, "ωB97M-V": -2.1}, "spread_in_decades": 1.5}]}, {"of": "Backwards from the path's end over the saddle. The molecule can desorb instead, so this doesn't rank gases by how readily they react.", "rates": [{"celsius": 150, "log10_per_second": {"r²SCAN+rVV10": 9.8, "HSE06-D3(BJ)": 9.8, "rev-vdW-DF2": 11.0, "RPBE": 11.5, "ωB97M-V": 9.9}, "spread_in_decades": 1.2}, {"celsius": 250, "log10_per_second": {"r²SCAN+rVV10": 10.3, "HSE06-D3(BJ)": 10.3, "rev-vdW-DF2": 11.2, "RPBE": 11.7, "ωB97M-V": 10.3}, "spread_in_decades": 0.9}, {"celsius": 350, "log10_per_second": {"r²SCAN+rVV10": 10.6, "HSE06-D3(BJ)": 10.6, "rev-vdW-DF2": 11.4, "RPBE": 11.8, "ωB97M-V": 10.7}, "spread_in_decades": 0.8}]}]}, "notes": ["The potential also found a route to the products apart with no saddle, whose top it puts at +1.5 eV, so the gas may be able to leave without crossing this one."], "states": {"about": "All of these are r²SCAN+rVV10's, unless a key names another method. An atom's number is its place in the cell, and a bonded neighbour is any atom within about 1.3 times the sum of the covalent radii, which at a saddle can be a mere contact. Energies count from the surface before the step, with any arriving gas far away. An imaginary wavenumber is from DFT's curvature along a direction that the optimiser's model gave, so its size is a lower limit. A slab's gap and edges are those of the whole thin slab at its k-points, surface states and underside included, so they aren't the material's own. Where a molecule has no bound empty level, its LUMO is a state of its box. The dipole is the whole cell's, and is positive where its positive end is on top.", "in_order": [{"state": "the surface before the step", "is": "a minimum", "bonded_neighbours_Å": {"La27": "9 F at 2.37 to 2.97", "F97": "La22 2.37, La5 2.42"}, "bader_charges_e": {"La27": 2.39, "F97": -0.79}, "gap_eV": {"r²SCAN+rVV10": 6.93, "HSE06-D3(BJ)": 9.03}, "band_edges_from_the_vacuum_eV": {"r²SCAN+rVV10": {"highest_filled": -8.97, "lowest_empty": -2.04}, "HSE06-D3(BJ)": {"highest_filled": -10.03, "lowest_empty": -1.0}}, "dipole_e_Å": 0.01}, {"state": "the arriving gas", "is": "a molecule of ZnC₄H₁₀", "lengths_Å": {"Zn109–C110": 1.93}, "bonded_neighbours_Å": {"Zn109": "C110 1.93, C117 1.93", "C110": "H112 1.10, H113 1.10, C111 1.53, Zn109 1.93"}, "bader_charges_e": {"Zn109": 0.78, "C110": -0.31}, "homo_lumo_gap_eV": {"r²SCAN+rVV10": 5.2, "HSE06-D3(BJ)": 5.56}}, {"state": "the path's start", "is": "a minimum", "energy_eV": -0.82, "lengths_Å": {"C110–La27": 3.19, "Zn109–F97": 2.34, "Zn109–C110": 1.95}, "bonded_neighbours_Å": {"La27": "9 F at 2.39 to 2.98, C110 3.19", "F97": "La22 2.40, La5 2.47", "Zn109": "C110 1.95, C117 1.95, La5 3.48", "C110": "H113 1.10, H112 1.10, C111 1.54, Zn109 1.95, La27 3.19"}, "bader_charges_e": {"La27": 2.38, "F97": -0.81, "Zn109": 0.88, "C110": -0.33, "sum over the atoms from the gas": 0.05}, "gap_eV": {"r²SCAN+rVV10": 3.84, "HSE06-D3(BJ)": 5.34}, "dipole_e_Å": 0.02, "other_bonds_since_the_reactants": "La5–Zn109 and La5–H120 formed"}, {"state": "the saddle", "is": "a saddle", "energy_eV": 0.94, "lengths_Å": {"C110–La27": 2.6, "Zn109–F97": 1.88, "Zn109–C110": 2.96}, "angles_deg": {"Zn109–C110–La27": 112, "C110–Zn109–F97": 64}, "imaginary_wavenumber_per_cm": 57, "bonded_neighbours_Å": {"La27": "8 F at 2.44 to 3.03, C110 2.60", "F97": "Zn109 1.88, La22 2.52, La5 2.54", "Zn109": "F97 1.88, C117 1.92", "C110": "H112 1.11, H113 1.11, C111 1.52, La27 2.60"}, "bader_charges_e": {"La27": 2.28, "F97": -0.78, "Zn109": 0.99, "C110": -0.34}, "gap_eV": {"r²SCAN+rVV10": 2.35, "HSE06-D3(BJ)": 3.61}, "dipole_e_Å": 0.01}, {"state": "the path's end", "is": "a minimum", "energy_eV": 0.71, "lengths_Å": {"C110–La27": 2.49, "Zn109–F97": 1.94, "Zn109–C110": 4.14}, "bonded_neighbours_Å": {"La27": "8 F at 2.46 to 3.02, C110 2.49", "F97": "Zn109 1.94, La22 2.55, La5 2.60", "Zn109": "C117 1.92, F97 1.94, F91 2.14, F96 2.15", "C110": "H113 1.10, H112 1.10, C111 1.53, La27 2.49"}, "bader_charges_e": {"La27": 2.23, "F97": -0.79, "Zn109": 1.07, "C110": -0.37}, "gap_eV": {"r²SCAN+rVV10": 1.8, "HSE06-D3(BJ)": 3.36}, "dipole_e_Å": -0.21, "other_bonds_since_the_reactants": "F91–Zn109 and F96–Zn109 formed"}, {"state": "the surface after the step", "is": "a minimum", "lengths_Å": {"C110–La27": 3.6}, "bonded_neighbours_Å": {"La27": "9 F at 2.38 to 3.01, C111 3.14", "C110": "H113 1.11, H112 1.11, C111 1.54, La22 2.81, La5 2.89"}, "bader_charges_e": {"La27": 2.38, "C110": -0.43}, "gap_eV": {"r²SCAN+rVV10": 3.53, "HSE06-D3(BJ)": 5.04}, "band_edges_from_the_vacuum_eV": {"r²SCAN+rVV10": {"highest_filled": -5.49, "lowest_empty": -1.96}, "HSE06-D3(BJ)": {"highest_filled": -6.02, "lowest_empty": -0.98}}, "dipole_e_Å": 0.06, "other_bonds_since_the_reactants": "La5–C110, La5–H113, La22–C110, La22–H112 and La27–C111 formed"}, {"state": "the leaving gas", "is": "a molecule of ZnC₂H₅F", "lengths_Å": {"Zn109–F97": 1.74}, "bonded_neighbours_Å": {"F97": "Zn109 1.74", "Zn109": "F97 1.74, C117 1.90"}, "bader_charges_e": {"F97": -0.72, "Zn109": 0.99}, "homo_lumo_gap_eV": {"r²SCAN+rVV10": 6.21, "HSE06-D3(BJ)": 6.73}}]}, "structures": {"about": "Positions in Å of the reacting groups and the atoms that hold them, with the vacuum along +z. The minima and saddles are r²SCAN+rVV10's. The slab is periodic in its plane, so two bonded atoms may be printed a cell apart.", "the path's start": "La5 2.16 6.01 14.48; La22 6.13 6.07 14.46; La27 4.08 2.26 14.52; F91 2.51 8.06 15.64; F96 5.66 8.13 15.67; F97 4.19 5.45 15.75; Zn109 2.97 4.41 17.46; C110 4.20 2.92 17.64; C111 4.68 2.65 19.08; H112 5.10 3.09 17.03; H113 3.73 1.99 17.28; H114 3.84 2.44 19.75; H115 5.21 3.51 19.49; H116 5.35 1.79 19.13; C117 1.65 5.81 17.79; C118 2.25 6.97 18.59; H119 0.85 5.33 18.36; H120 1.10 6.22 16.93; H121 3.07 7.45 18.05; H122 2.66 6.61 19.54; H123 1.52 7.74 18.83", "the saddle": "La5 2.08 6.03 14.33; La22 6.22 6.07 14.35; La27 4.09 2.42 14.81; F91 2.70 7.80 15.81; F96 5.56 7.86 15.81; F97 4.17 5.50 15.69; Zn109 4.14 6.23 17.42; C110 4.24 3.28 17.26; C111 4.29 2.28 18.41; H112 5.14 3.93 17.26; H113 3.34 3.93 17.34; H114 3.41 1.63 18.39; H115 4.34 2.72 19.41; H116 5.16 1.63 18.30; C117 4.11 7.32 19.00; C118 4.12 8.81 18.68; H119 4.98 7.04 19.61; H120 3.22 7.04 19.57; H121 3.25 9.09 18.07; H122 5.02 9.09 18.13; H123 4.09 9.41 19.59", "the path's end": "La5 2.10 6.01 14.38; La22 6.19 6.04 14.39; La27 4.08 2.38 14.83; F91 2.70 7.89 15.83; F96 5.54 7.96 15.83; F97 4.17 5.65 15.90; Zn109 4.14 7.09 17.20; C110 4.27 2.95 17.25; C111 4.30 1.77 18.21; H112 5.17 3.57 17.39; H113 3.42 3.61 17.49; H114 3.40 1.15 18.11; H115 4.36 2.04 19.27; H116 5.15 1.11 18.01; C117 4.13 8.17 18.79; C118 4.13 9.64 18.34; H119 5.00 7.96 19.41; H120 3.25 7.95 19.40; H121 3.25 9.88 17.73; H122 5.02 9.89 17.76; H123 4.12 10.33 19.19"}, "notes_on_the_results": {"doubts": ["In the path's start, from which the barrier counts, the gas is bonded to La5 and not to the reacting site. It binds there by 0.82 eV in r²SCAN+rVV10, so much of that value may be its release, and not the reaction's own barrier."]}, "run_times": ["search for a molecule's low forms with the learned potential OrbMol-v2, 2 runs (9 to 15 atoms): 17 to 43 s each on 8 vCPUs (AMD EPYC, Intel Xeon).", "search for the step's paths with the learned potential PET-MAD and D3(BJ) (123 atoms): 7,234 s on 16 vCPUs (AMD EPYC).", "r²SCAN+rVV10 relaxation, with the learned potential PET-MAD choosing the steps, 12 runs (108 to 123 atoms): 36 to 708 s each on 16 vCPUs (AMD EPYC, Intel Xeon).", "r²SCAN+rVV10 single point, with a search for lower electronic states, 15 runs (108 to 123 atoms): 63 to 410 s each on 16 vCPUs (AMD EPYC, Intel Xeon, Intel Xeon 6975P-C).", "r²SCAN+rVV10 relaxation of a molecule in the DFT code, with the learned potential PET-MAD choosing the steps, 3 runs (9 to 15 atoms): 20 to 74 s each on 8 vCPUs (AMD EPYC, Intel Xeon).", "r²SCAN+rVV10 single point of a molecule in the DFT code, with a search for lower electronic states, 5 runs (9 to 15 atoms): 27 to 74 s each on 8 vCPUs (AMD EPYC, Intel Xeon).", "r²SCAN+rVV10 search for saddles and their ends in the DFT code, with the learned potential PET-MAD choosing the steps (123 atoms): 1,016 s on 16 vCPUs (AMD EPYC).", "rev-vdW-DF2 single point of a molecule in the DFT code, with a search for lower electronic states, 4 runs (9 to 15 atoms): 27 to 61 s each on 8 vCPUs (AMD EPYC, Intel Xeon).", "RPBE single point of a molecule in the DFT code, with a search for lower electronic states, 4 runs (9 to 15 atoms): 18 to 46 s each on 8 vCPUs (AMD EPYC, Intel Xeon).", "HSE06-D3(BJ) single point of a molecule in the DFT code, with a search for lower electronic states, 2 runs (9 to 15 atoms): 42 to 109 s each on 8 vCPUs (AMD EPYC, Intel Xeon).", "ωB97M-V single point of a molecule in the DFT code, with a search for lower electronic states, 2 runs (9 to 15 atoms): 108 to 236 s each on 8 vCPUs (AMD EPYC, Intel Xeon).", "rev-vdW-DF2 single point, with a search for lower electronic states, 3 runs (108 to 114 atoms): 46 to 236 s each on 16 vCPUs (AMD EPYC, Intel Xeon).", "RPBE single point, with a search for lower electronic states, 3 runs (108 to 114 atoms): 44 to 81 s each on 16 vCPUs (AMD EPYC, Intel Xeon).", "HSE06-D3(BJ) single point, with a search for lower electronic states (108 atoms): 15 s on one H200.", "ωB97M-V single point, with a search for lower electronic states, 2 runs (108 atoms): 28 to 36 s each on one H200.", "rev-vdW-DF2 single points on 4 structures in the DFT code, with a search for lower electronic states (123 atoms): 293 s on 16 vCPUs (AMD EPYC).", "RPBE single points on 4 structures in the DFT code, with a search for lower electronic states (123 atoms): 232 s on 16 vCPUs (AMD EPYC).", "HSE06-D3(BJ) single points on 4 structures in the DFT code, with a search for lower electronic states (123 atoms): 92 s on one H100.", "ωB97M-V single points on 4 structures in the DFT code, with a search for lower electronic states (123 atoms): 154 s on one H100.", "r²SCAN+rVV10 force constants by finite differences in the DFT code, 5 runs (108 to 123 atoms): 623 to 2,565 s each on 16 vCPUs (AMD EPYC, Intel Xeon, Intel Xeon 6975P-C, Intel Xeon Platinum 8375C).", "r²SCAN+rVV10 force constants by finite differences in the DFT code, 2 runs (9 to 15 atoms): 346 to 1,008 s each on 8 vCPUs (Intel Xeon).", "search for bound states with the learned potential PET-MAD and D3(BJ) (123 atoms): 408 s on 16 vCPUs (AMD EPYC).", "HSE06-D3(BJ) single point, with a search for lower electronic states (108 atoms): 15 s on one H100.", "search for low forms with the learned potential PET-MAD and D3(BJ) (114 atoms): 1,396 s on 16 vCPUs (AMD EPYC).", "HSE06-D3(BJ) single point, with a search for lower electronic states (114 atoms): 1,158 s on 16 vCPUs (Intel Xeon).", "ωB97M-V single point, with a search for lower electronic states (114 atoms): 1,782 s on 16 vCPUs (Intel Xeon).", "r²SCAN+rVV10 relaxation of a molecule in the DFT code, with the learned potential OrbMol-v2 choosing the steps, 2 runs (9 to 15 atoms): 21 s each on 16 vCPUs (AMD EPYC).", "HSE06-D3(BJ) single point of a molecule in the DFT code, with a search for lower electronic states, 2 runs (9 to 15 atoms): 10 to 13 s each on one H200.", "ωB97M-V single point of a molecule in the DFT code, with a search for lower electronic states, 2 runs (9 to 15 atoms): 15 to 20 s each on one H200."]}